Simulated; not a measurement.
{"formula": "Zn2SnO4", "space_group": "P4_122", "property": "point defect", "of": {"defect": "Al on Zn's site", "site": ["Zn", "4a", 0, 0.2249, 0]}, "method": {"name": "r²SCAN supercell at one k-point, searched from several starting structures in PBEsol, corrected for its size, and set against HSE06's band edges, with the energies of the states that are stable or nearly so from a larger supercell of 280 atoms", "program": "VASP 6.6.1, with our DFT code for the band edges and the permittivity, and pydefect 0.10.1 for the correction", "known_error": "Twenty donors' levels were 0.15 eV from measured ones on average, but the seven deeper than 0.1 eV were 0.4 off and the worst 1.4; formation energies were 0.5 eV off for Schottky and Frenkel pairs, nearly all in halides, and a like calculation of neutral oxygen vacancies was 0.8 eV off; those tests had no larger supercell."}, "notes": ["Only the nearest neighbours are listed, so longer bonds may be left out. An element's sites are numbered in the order in which the structure lists them. HSE06 often makes so wide a gap too narrow, by a few tenths of an eV or, in the widest, by over 2 eV, so levels may lie further from one edge or both than is given, and one just inside the true gap may be missed. The edges' error also passes into the formation energies of charged states, and of those with a shallow or localised carrier.", "The remaining notes are on the crystal's structure and ground state.", "The gap of an oxide of Zn, Cd, In or tetravalent Sn in r²SCAN is often half the real one."], "caution": "Some of these results are doubtful; see the notes after them.", "structure": {"cell": {"a": 6.133, "c": 8.615}, "sites": [["Zn", "4a", 0, 0.2249, 0], ["Zn", "4c", 0.2538, 0.2538, 0.375], ["Sn", "4b", 0.5, 0.234, 0], ["O", "8d", 0.0102, 0.2554, 0.7561], ["O", "8d", 0.2574, 0.4776, 0.9901]], "relaxed_in": "r²SCAN", "starting_structure": "a calculated one from the Alexandria database"}, "values": {"host_band_gap_eV": 3.26, "stable_charges": [1, 0], "transition_levels": [{"charges": "+1/0", "above_valence_band_eV": 3.23, "below_conduction_band_eV": 0.03, "kind": "shallow donor"}], "formation_energy_with_fermi_level_at_valence_band_top_eV": {"+1": -2.7, "0": 0.53}, "formation_energy_with_fermi_level_in_mid_gap_eV": -1.07, "growth_for_these_energies": {"favours_the_defect": "most", "chemical_potentials_from_elements_at_0_K_eV": {"Al": -4.3, "Zn": -0.47}, "in_equilibrium_with": ["the phases into which the crystal would decompose, in its place", "elemental Sn", "solid SnO₂ from the Materials Project", "solid ZnAl₂O₄ from the Materials Project"]}}, "ground_state": {"method": "r²SCAN", "program": "our DFT code", "energy_above_hull_meV_per_atom": 8, "magnetic_order": "none"}, "notes_on_the_results": {"notes": ["Charges from +1 to −1 were calculated, in a supercell of 112 atoms whose images lie 12.2 Å apart. There, at one mean-value k-point, away from Γ, VASP relaxed 19 defect structures with PBEsol, and then, with r²SCAN, the best at each charge that the defect held. A relaxation stops, often at its first step in the second functional, once it is predicted to gain under 4 meV more in the first or 8 meV in the second, and that gain is counted. One that runs out of steps may have up to 50 meV left. The size correction (after Kumagai and Oba) uses a static permittivity of 11.0. Each of two sites of Zn had its own search through the charges. The numbers here are for the site Zn1, on which the defect costs least in r²SCAN, to within 0.05 eV, at a charge of +1.", "Aligned by the mean electrostatic potential, HSE06's valence-band top lies 0.96 eV below r²SCAN's, and its conduction-band bottom 0.29 eV above r²SCAN's, whose gap is 2.01 eV with the supercell's settings. These values leave out spin–orbit coupling, which hardly changes the ground state's gap. Unless it is said below, a deep level stays put while those edges move, so its depth changes by that edge's shift.", "With r²SCAN, VASP also relaxed the states that are stable or nearly so in a larger supercell, of 280 atoms whose images lie 16.2 Å apart, and corrected them likewise. That changed their energies by −0.02 eV at +1. The results include those changes, while the structures and any other state's energy are the first cell's. Counting from the valence-band top, the first cell alone gave (+1/0) shallow, about 0.028 eV from the conduction-band bottom by a hydrogen-like model.", "The level (+1/0) is shallow: no deeper state of its electron was found by a search that began in PBEsol, and a hydrogen-like model with a calculated band mass of 0.25 free-electron masses binds it by roughly 0.028 eV.", "At a charge of +1, it has 6 O at 1.90 to 2.01 Å, where Zn had 6 O at 2.05 to 2.21 Å.", "These energies put the crystal 8 meV per atom above its competing phases of other formulas, which is within the functional's error, so it is taken as level with them, which narrows the chemical potentials' range or fixes them.", "At a charge of −1 the extra electrons spread widely from each of the search's usual starting structures that settled in PBEsol, whose conduction band lies too low. So four distorted starting structures were relaxed again at a k-point where that band lies 0.85 eV higher. None gave a settled structure with those electrons localised in the gap. A DX centre isn't ruled out.", "The levels on the other site are only for information, and are from r²SCAN's energies in the first supercell, counted from HSE06's valence-band top. On Zn2 it costs 0.47 eV more in mid-gap, and has (+1/0) shallow, about 0.028 eV from the conduction-band bottom by a hydrogen-like model.", "O₂ is taken as no richer than at 1000 K and 1 bar, and all else is at 0 K. With the Fermi level less than 2.70 eV above the valence-band top its energy is below zero, so it would form until it had pushed the Fermi level back."]}, "run_times": {"this_property": ["Our DFT code, HSE06 single point with band energies (28 atoms, 32 k-points, bands at 2 k-points): 2.3 min on 16 vCPUs (AMD EPYC).", "Our DFT code, r²SCAN single point with band energies (28 atoms, 64 k-points, bands at 4 k-points): 20 s on 4 vCPUs (AMD EPYC).", "Our DFT code, r²SCAN DFPT Γ-point phonons, permittivity and Born charges with their ground state (28 atoms, 54 k-points, further k-points of its own for the field's response): 2.7 min on 16 vCPUs (AMD EPYC).", "pydefect, finite-size charge corrections, 18 runs: 2 to 4 s each on 4 vCPUs (AMD EPYC), summing to 50 s.", "Its runs, timed or not, include those on the perfect crystal, and any on an element, but not those behind its hull of competing phases."]}}